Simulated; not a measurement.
{"property": "migration barrier of a dopant or an impurity", "host": "MgO", "host_structure": "rock-salt", "guest": "Cr", "defect": "interstitial Cr", "charge": 1, "unpaired_electrons": 5, "choice_of_charge": "A rough first look in r²SCAN tried the charges +3, +2, +1 and 0. This one was taken as the lowest of those over part of the gap. It needn't be the stable one at a given Fermi level.", "definition": "The highest point of the lowest path that was found on which the guest can travel without end in at least one direction, counted from the defect's lowest form (a form is a relaxed local minimum), at a fixed charge and spin. As for diffusion in equilibrium, the path needn't pass through that form, though a guest that starts there has to get out of it first. The guest may take a host atom's site while that atom stays beside it (within 3.3 Å for the lowest form, unless the path has a lower one, and about 4.7 Å on the way, or 0.3 Å more in the larger cell). It leaves out the energy to form the defect, and any trapping at others.", "method": "Plane-wave PAW DFT in our DFT code, on the host's r²SCAN lattice, with the supercell fixed and all atoms free. Forms were relaxed from many starts and joined by climbing-image elastic bands, in r²SCAN at 420 eV, in 128 sites with one mean-value k-point. The search then went on from its low forms and hops in 250 sites with the Γ point. In all it took 76 relaxations and 41 bands in r²SCAN. r²SCAN's barrier is from single points on the deciding structures, at 520 eV with one mean-value k-point. HSE06's adds to each of those the change from r²SCAN to HSE06 in the 128-site cell, where both relaxed the forms and the bands. HSE06 had no search of its own. The number of unpaired electrons was held, and a path on which it changes could be lower. A charged cell has a uniform background, and no correction, which would nearly cancel in a barrier. There is no zero-point, thermal, spin–orbit or added dispersion term.", "known_errors": "Against measured barriers of interstitials, r²SCAN missed 13 in covalent semiconductors, mostly silicon, by 0.11 eV on average (at worst 0.75 too low); 5 of H, Li and He in TiO₂, SnO₂ and In₂O₃ by 0.42 eV on average (at worst 1.15 too low); and 10 loosely measured ones, most in nitrides, by 0.43 eV on average (at worst 1.15 too low). HSE06 did about as well. None was of a halogen or in HfO₂, ZrO₂ or Al₂O₃, and a measured barrier can include trapping or be along a harder direction. The search can miss a lower form or path. A second one, with other random starts and twice the effort, moved 3 of 97 barriers by over 0.1 eV. VASP, on the same structures, came within 0.02 eV of 18 r²SCAN barriers of closed-shell defects in hosts with a gap, on average, and 0.11 at worst.", "migration_barrier_eV": {"r2SCAN": 0.43, "HSE06": 0.37}, "r2SCAN_barrier_is_for_travel": "in all three dimensions", "directions": {"about": "These are r²SCAN's as relaxed, and those by extent count from form A. Directions and planes are in the conventional cell, and stand for their equivalents, which together may span more dimensions than one path does. All but the lowest had a lighter search, and so are upper bounds.", "r2SCAN_barriers_by_extent_of_travel_eV": {"in all three dimensions": 0.43}}, "path": {"about": "Structures and energies here are r²SCAN's as relaxed, before the final single points, and energies count from form A. A letter stands for all of a form's copies by symmetry, and a hop may be taken either way. Up to five of the lowest forms are listed, with those on the path. Other atoms than those named may lie well off their sites.", "forms": {"A": {"r2SCAN_energy_eV": 0.0, "is": "Cr between the sites. Nearest to the guest are 2 O at 1.91 Å, 2 O at 2.14 Å and 2 Mg at 2.23 Å."}}, "hops": [{"hop": 1, "between": ["A", "A"], "largest_moves": "Cr by 1.2 Å", "r2SCAN_energies_along_it_eV": [0.0, 0.17, 0.43, 0.17, 0.0], "is_the_highest": true}, {"hop": 2, "between": ["A", "A"], "largest_moves": "Cr by 0.7 Å", "r2SCAN_energies_along_it_eV": [0.0, 0.05, 0.13, 0.05, 0.0]}], "a_sequence_of_hops_that_repeats": [1, 2], "at_the_highest_saddle": "Nearest to the guest are 2 O at 1.87 Å and 2 Mg at 2.17 Å."}, "r2SCAN_as_relaxed_by_sites_in_the_supercell_eV": {"128": 0.46, "250": 0.43, "128, for the larger cell's form and saddle": 0.46}, "structures": {"about": "The cells are the host's r²SCAN ones. The atoms are those within 4.5 Å of the guest, in Å from it, as r²SCAN relaxed them. The saddle needn't lie beside the lowest form.", "space_group": "Fm-3m (225)", "conventional_cell_ang": [[4.204, 0.0, 0.0], [0.0, 4.204, 0.0], [0.0, 0.0, 4.204]], "supercell_ang": [[0.0, 10.511, 10.511], [10.511, 0.0, 10.511], [10.511, 10.511, 0.0]], "lowest_form": ["Cr 0.00 0.00 0.00", "O 0.55 -1.29 1.29", "O 0.55 1.29 -1.29", "O -1.49 1.08 1.08", "O -1.49 -1.08 -1.08", "Mg 0.83 1.46 1.46", "Mg 0.83 -1.46 -1.46", "Mg -1.65 -1.22 1.22", "Mg -1.65 1.22 -1.22", "Mg 2.65 -1.07 1.07", "Mg 2.65 1.07 -1.07", "O 2.72 1.10 1.10", "O 2.72 -1.10 -1.10", "Mg 0.59 -1.09 3.24", "Mg 0.59 -3.25 1.09", "Mg 0.59 3.25 -1.09", "Mg 0.59 1.09 -3.25", "O 0.60 1.08 3.28", "O 0.60 3.29 1.08", "O 0.60 -3.28 -1.09", "O 0.60 -1.08 -3.29", "Mg -1.52 1.05 3.19", "Mg -1.52 3.19 1.05", "Mg -1.52 -3.19 -1.06", "Mg -1.52 -1.05 -3.19", "O -1.54 -1.06 3.21", "O -1.54 -3.21 1.06", "O -1.54 3.21 -1.07", "O -1.54 1.06 -3.21", "Mg -3.61 1.06 1.06", "Mg -3.61 -1.06 -1.06", "O -3.62 -1.06 1.06", "O -3.62 1.06 -1.06", "O 2.69 -1.05 3.18", "O 2.69 -3.18 1.05", "O 2.69 3.18 -1.05", "O 2.69 1.05 -3.18", "Mg 2.76 1.04 3.24", "Mg 2.76 3.24 1.04", "Mg 2.76 -3.24 -1.04", "Mg 2.76 -1.04 -3.25"], "highest_saddle": ["Cr 0.00 0.00 0.00", "O -1.32 0.00 -1.32", "O 1.32 0.00 1.32", "Mg 1.53 0.00 -1.53", "Mg -1.53 0.00 1.53", "O -1.10 -2.02 1.10", "O -1.10 2.02 1.10", "O 1.10 2.02 -1.10", "O 1.10 -2.02 -1.10", "Mg -1.12 -2.10 -1.12", "Mg -1.12 2.10 -1.12", "Mg 1.12 2.10 1.12", "Mg 1.12 -2.10 1.12", "Mg -3.26 0.00 -1.09", "Mg -1.09 0.00 -3.26", "Mg 1.09 0.00 3.26", "Mg 3.26 0.00 1.09", "O -3.33 0.00 1.09", "O 1.09 0.00 -3.33", "O -1.09 0.00 3.33", "O 3.33 0.00 -1.09", "O -3.20 2.11 -1.05", "O -3.20 -2.11 -1.05", "O -1.05 2.11 -3.20", "O 1.05 2.11 3.20", "O -1.05 -2.11 -3.20", "O 3.20 2.11 1.05", "O 3.20 -2.11 1.05", "O 1.05 -2.11 3.20", "Mg -3.23 2.13 1.05", "Mg -3.23 -2.13 1.05", "Mg -1.05 2.13 3.23", "Mg 1.05 2.13 -3.23", "Mg -1.05 -2.13 3.23", "Mg 1.05 -2.13 -3.23", "Mg 3.23 2.13 -1.05", "Mg 3.23 -2.13 -1.05", "O -1.05 -4.16 -1.05", "O -1.05 4.16 -1.05", "O 1.05 4.16 1.05", "O 1.05 -4.16 1.05", "Mg -1.06 4.18 1.06", "Mg 1.06 4.18 -1.06", "Mg -1.06 -4.18 1.06", "Mg 1.06 -4.18 -1.06"]}, "warnings_in_any_run_including_those_set_aside": {"cutoff_below_recommended": "The cutoff of 420 eV is below the recommended 500 eV.", "changed_spin": "The magnetic moment of an atom or the cell changed by 0.3 Bohr magnetons between two SCF runs.", "changed_orbitals": "An atom's p, d or f electrons moved to other orbitals or atoms between two SCF runs.", "neb_electronic_states": "The barrier may be based on energies from two different electronic states."}, "run_times": ["a first look at one charge, with several r²SCAN relaxations side by side, in our DFT code (129 atoms): 749 s on 16 vCPUs (AMD EPYC).", "a stretch of the search, which is many r²SCAN relaxations and elastic bands, in our DFT code, 3 runs (129 to 251 atoms): 1,451 to 6,435 s each on 16 vCPUs (AMD EPYC).", "r²SCAN single point, in our DFT code, 2 runs (129 atoms): 32 to 39 s each on 16 vCPUs (AMD EPYC).", "r²SCAN single point, at the higher cutoff and on the finer mesh, in our DFT code, 2 runs (251 atoms): 130 to 136 s each on 16 vCPUs (AMD EPYC).", "relaxations in r²SCAN and then in HSE06, in our DFT code (129 atoms): 253 s on 16 vCPUs (AMD EPYC).", "elastic bands in r²SCAN and then in HSE06, with their ends' relaxations, in our DFT code (129 atoms): 873 s on 16 vCPUs (AMD EPYC).", "HSE06 single point, in our DFT code (129 atoms): 193 s on 16 vCPUs (AMD EPYC)."]}